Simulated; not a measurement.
{"formula": "KPb2Cl5", "space_group": "P2_1/c", "property": "the optical frequencies, with the atoms that move in each", "method": {"name": "lattice dynamics at Γ, starting from the crystal as relaxed in BEEF-vdW", "program": "VASP 6.6.1", "run_in": "BEEF-vdW", "as_run": ["VASP calculated the vibrations at Γ from displacements in BEEF-vdW, for the relaxed crystal."], "in_general": "The harmonic frequencies at the zone centre of the primitive cell are calculated in the ground state's own method and magnetic order, for a metal or an insulator. They leave out the longitudinal shift, anharmonicity and the rest of the zone, so they can't show that a crystal is stable. Against 15 or more crystals' measurements, r²SCAN's and HSE06's highest frequency was typically 2 or 3% off, more if soft. Our DFT code gives the force constants, or VASP the forces on displaced atoms, from which our own scripts take them. The scripts impose the crystal's symmetry and the acoustic sum rule, and find the modes."}, "notes": ["VASP calculated the vibrations at Γ from displacements in BEEF-vdW, for the relaxed crystal."], "values": {"lowest_optical_vibration_at_Γ_in_cm⁻¹": 20, "highest_vibration_at_Γ_without_the_longitudinal_shift_in_cm⁻¹": 204}, "structure": {"cell": {"a": 9.048, "b": 8.355, "c": 12.841, "beta": 90.56}, "sites": [["K", "4e", 0.0128, 0.0546, 0.3291], ["Pb", "4e", 0.2413, 0.56, 0.4966], ["Pb", "4e", 0.5151, -0.018, 0.3267], ["Cl", "4e", 0.0391, 0.1831, 0.0735], ["Cl", "4e", 0.2585, 0.6813, 0.7156], ["Cl", "4e", 0.2542, 0.1427, 0.808], ["Cl", "4e", 0.2835, 0.542, 0.9972], ["Cl", "4e", 0.4622, 0.1603, 0.1031]], "relaxed_in": "BEEF-vdW", "starting_structure": "a measured one from the Crystallography Open Database"}, "notes_on_the_results": {"notes": ["Optical vibrations at Γ in cm⁻¹, each with the element that has the largest share of its kinetic energy: 20 (89% Pb), 28 (87% Pb), 29 (81% Pb), 30 (91% Pb), 30 (95% Pb), 32 (87% Pb), 35 (91% Pb), 35 (84% Pb), 37 (60% Cl), 38 (92% Pb), 39 (54% Pb), 41 (81% Pb), 42 (60% Pb), 43 (69% Pb), 46 (76% Pb), 46 (61% Cl), 49 (66% Pb), 51 (52% Pb), 51 (40% Pb), 56 (68% Pb), 57 (46% Cl), 59 (72% Cl), 60 (56% Pb), 65 (51% Cl), 68 (54% K), 68 (63% Cl), 70 (53% Cl), 71 (74% Cl), 71 (81% Cl), 74 (70% K), 75 (58% Cl), 75 (55% K), 76 (61% Pb), 77 (48% Cl), 80 (55% Cl), 83 (57% K), 83 (79% Cl), 84 (79% Cl), 84 (93% Cl), 88 (60% Cl), 89 (69% K), 91 (49% K), 92 (59% Cl), 95 (48% Cl), 96 (55% Cl), 97 (51% K), 97 (66% Cl), 98 (82% Cl), 99 (75% Cl), 100 (84% Cl), 100 (46% K), 101 (53% Cl), 106 (54% Cl), 109 (94% Cl), 109 (92% Cl), 110 (84% Cl), 111 (48% K), 115 (83% Cl), 115 (90% Cl), 117 (97% Cl), 119 (87% Cl), 120 (86% Cl), 120 (91% Cl), 125 (98% Cl), 128 (94% Cl), 131 (90% Cl), 134 (87% Cl), 135 (89% Cl), 135 (98% Cl), 136 (99% Cl), 137 (94% Cl), 141 (96% Cl), 144 (94% Cl), 146 (96% Cl), 147 (97% Cl), 147 (96% Cl), 149 (97% Cl), 153 (97% Cl), 156 (96% Cl), 156 (98% Cl), 157 (96% Cl), 159 (97% Cl), 163 (91% Cl), 165 (88% Cl), 179 (94% Cl), 183 (93% Cl), 184 (97% Cl), 187 (91% Cl), 195 (96% Cl), 198 (96% Cl), 200 (95% Cl), 204 (98% Cl), 204 (93% Cl). In a polar crystal these are the transverse frequencies.", "Each element's frequency in cm⁻¹, if one of its atoms moved in every primitive cell, all in step, with the other atoms held, as a root mean square over sites and directions: K 87, Pb 64 and Cl 128. The root mean square of all the frequencies at Γ, with the three acoustic ones as zero, is 111 cm⁻¹."]}, "run_times": {"this_calculation": ["VASP, BEEF-vdW forces in one displaced cell for Γ phonons, 48 runs (32 atoms, 12 k-points): 8.2 to 28 min each on 16 vCPUs, summing to 10 h."]}}